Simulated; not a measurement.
{"formula": "Rb2Fe2Cl7", "space_group": "C2/m", "property": "magnetic ordering temperature, exchange couplings and magnons", "method": {"name": "r²SCAN+U+rVV10 (U = 2.5 eV on Fe) fit to collinear orders' energies, with a classical Monte Carlo", "program": "The DFT code and UppASD 6.0.2", "known_error": "On oxides and fluorides with a U it was mostly too low, and came within a quarter of the measured ordering temperature for 7 of 9 in our first test but only 1 of 11 in a second, where it gave 0.1 to 2 times the measured one, and it was far too high for a ferromagnetic iodide."}, "notes": ["These values belong to the calculated collinear order, which may well not be the real one, and another order would have others.", "The couplings are from the energies of collinear orders, with the relaxed crystal held. 19 runs were made, in cells of up to 22 atoms. The k-meshes have 27 to 54 points.", "The Curie–Weiss temperature is much rougher than an ordering temperature, and can have the wrong sign where couplings compete.", "With the same couplings, quantum spins S would have mean-field and Curie–Weiss temperatures (S + 1)/S times as large as these classical ones.", "With a U the couplings and magnons may still be too strong. Classical spins order too low, which can hide that in the temperature.", "The remaining notes are on the crystal's structure and ground state.", "In our tests on five chlorides and bromides, the gap in r²SCAN with a U was up to 1.5 eV too narrow.", "r²SCAN+U+rVV10 can choose the wrong magnetic order, or give one to a crystal that really has none."], "caution": "Some of these results are doubtful; see the notes after them.", "values": {"neel_temperature_K": null}, "structure": {"cell": {"a": 9.656, "b": 11.035, "c": 6.69, "beta": 97.76}, "sites": [["Rb", "4g", 0, 0.253, 0], ["Fe", "4i", 0.2455, 0, 0.4713], ["Cl", "2c", 0, 0, 0.5], ["Cl", "4i", 0.342, 0, 0.7926], ["Cl", "8j", 0.2782, 0.1644, 0.2894]], "relaxed_in": "r²SCAN+U+rVV10 (U = 2.5 eV on Fe)", "starting_structure": "a calculated one from the Alexandria database"}, "ground_state": {"method": "r²SCAN+U+rVV10", "program": "dft", "energy_above_hull_meV_per_atom": 104, "magnetic_order": "antiferromagnetic", "kind_of_order_is_decided_in_this_method": false}, "notes_on_the_results": {"notes": ["Those differ slightly, which adds to the error of any difference between the runs, and can by itself fail a check.", "The fit is too poor for any of the figures below to be given as a value. Such a misfit comes from couplings of more than two spins, from orbitals that are filled differently in different orders, or from longer couplings than could be fitted.", "They are fitted to E = −Σ J e·e over pairs of unit vectors, so a positive J favours parallel spins. There are 7 couplings, out to 8.1 Å, which take in those of longer bonds. Of the couplings, 6 are too small to tell from none, and taken as none. The fit misses the energies by 12 meV per spin, where those energies span 190 meV per spin. The spins are Fe 4.5 μB, by the orders' net moments.", "The chief couplings in meV, each with the first atom's number of such neighbours: Fe–Fe +175.6 (1 at 4.81 Å).", "All of one atom's couplings add up to: Fe +176 meV.", "In the model this order is stable against every small turn, so no spiral, canting or other order lies lower.", "In a classical Monte Carlo (UppASD) it is disordered even at a twenty-fifth of the 679 K of mean field, so no ordering temperature or magnons are given. Its couplings of over a twentieth of the strongest join the spins only into small groups. The Curie–Weiss temperature is +679 K for these classical spins.", "The remaining notes are on the crystal's structure and ground state.", "The crystal's relaxation moved far from the starting structure.", "The magnetic order is undecided, since the lowest states are too close to rank with confidence."]}, "run_times": {"this_property": ["r²SCAN+U+rVV10 single point, 11 runs (spin-polarised): from 8 s (22 atoms, 30 k-points) to 26 s (22 atoms, 36 k-points) on 16 vCPUs, summing to 2.3 min.", "r²SCAN+U+rVV10 single point, 8 runs (spin-polarised): from 54 s (22 atoms, 36 k-points) to 7.8 min (22 atoms, 30 k-points) on 16 vCPUs, summing to 24 min.", "UppASD, classical Heisenberg Monte Carlo temperature scan with the model's ground state and spin waves (4 spins and 2 couplings per cell, supercells of some thousands of spins): 5 s on 16 vCPUs (AMD EPYC).", "Together these used 7.1 vCPU-hours."]}}